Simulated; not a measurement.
{"formula": "CdCr2Se4", "space_group": "Fd-3m", "property": "the electronic and static permittivities, Born charges and optical vibrations at Γ", "method": {"name": "the dielectric response, starting from the crystal as relaxed in PBE+U (U = 2.8 eV on Cr)", "program": "our DFT code", "run_in": "PBE+U", "as_run": ["Our DFT code calculated the response to a field and the vibrations at Γ by perturbation theory in PBE+U, for the relaxed crystal, in its magnetic order. The k-mesh may be coarse for the vibrations. It wasn't refined further, since a small error in their forces would change the static permittivity by under 4%."], "by_quantity": ["birefringence: PBE+U, of the electrons alone, at long wavelengths; in size", "refractive index: PBE+U, of the electrons alone, at long wavelengths"], "in_general": "Perturbation theory gives the electronic permittivity and, except in most magnets, the Born charges. Where it can't take the ground state's functional, another stands in. Harmonic vibrations give the ions' part. Against measurements, r²SCAN's electronic permittivity was typically 5% off (HSE06's 2%), at worst 31% high or 66% low, and the top frequency 3%. Across 120 crystals, r²SCAN's static permittivity was typically 4% off below 20, and 21% above. Our DFT code gives the electrons' response and force constants. A repeat uses VASP. Our own scripts take slopes where runs give only forces or Berry phases, impose symmetry and sum rules, find the modes, and apply Gonze and Lee's formulas.", "caveats": ["In our tests r²SCAN's ε∞ was 7% above measurement in GaAs, but 29% in Cu₂O, whose band edge has d states."]}, "caution": "Some of these results are doubtful; see the notes after them.", "structure": {"origin_choice": 2, "cell": {"a": 10.949}, "sites": [["Cd", "8a", 0.125, 0.125, 0.125], ["Cr", "16d", 0.5, 0.5, 0.5], ["Se", "32e", 0.2649, 0.2649, 0.2649]], "relaxed_in": "PBE+U (U = 2.8 eV on Cr)", "starting_structure": "a measured one from the Crystallography Open Database"}, "values": {"electronic_permittivity": 11.89, "static_permittivity": 14.2, "refractive_index": 3.448, "birefringence": 0, "lowest_optical_vibration_at_Γ_in_cm⁻¹": 75, "highest_vibration_at_Γ_without_the_longitudinal_shift_in_cm⁻¹": 277, "highest_vibration_at_Γ_with_the_longitudinal_shift_in_cm⁻¹": 277}, "notes_on_the_results": {"notes": ["Our DFT code calculated the response to a field and the vibrations at Γ by perturbation theory in PBE+U, for the relaxed crystal, in its magnetic order. The k-mesh may be coarse for the vibrations. It wasn't refined further, since a small error in their forces would change the static permittivity by under 4%.", "Electronic permittivity ε∞, with the ions held: 11.89. Well below the gap and above the vibrations, the mean gives a refractive index of 3.448. In PBE+U, whose gaps are usually too narrow, the least direct gap is only 0.66 eV, so the index and the figures that follow from it may be too large. In our tests r²SCAN's ε∞ was 7% above measurement in GaAs, but 29% in Cu₂O, whose band edge has d states.", "Born charges in e, as means over directions: Cd +2.32, Cr +1.60 (principal values +0.84, +0.84 and +3.11), Se −1.38.", "Static permittivity, with the ions free and the cell held: 14.2. Of the 2.27 that the ions add to the mean, 1.06 comes from the vibration at 256 cm⁻¹ (kinetic energy 76% Cr and 24% Se), 0.83 from that at 75 cm⁻¹ (50% Cd, 38% Se and 12% Cr) and 0.35 from that at 168 cm⁻¹ (55% Se, 28% Cd and 16% Cr). The polar vibrations' mean frequency, weighted by what each adds and taken over inverse squares, is 113 cm⁻¹.", "Optical vibrations at Γ, without the longitudinal shift, in cm⁻¹: 75* (×3), 77 (×3), 84 (×3), 130 (×3), 135 (×2), 140 (×2), 151 (×3), 168* (×3), 194 (×3), 195, 210, 224 (×2), 234 (×3), 256* (×3), 270* (×3), 277. Those marked * are infrared-active. The lowest one's kinetic energy is 50% Cd, 38% Se and 12% Cr, and the highest one's 92% Cr. With the field that a long polar wave brings, the polar vibrations reach 271 cm⁻¹ at most, so the highest frequency is still the 277 of one that isn't polar."], "on_the_method": {"caveats": ["In PBE+U, whose gaps are usually too narrow, the least direct gap is only 0.66 eV, so the index and the figures that follow from it may be too large."]}}, "run_times": {"this_calculation": ["Our DFT code, PBE+U DFPT Γ-point phonons, permittivity and Born charges with their ground state (14 atoms, 5×5×5 k-mesh, 10×10×10 k-mesh for the field's response in a reduced basis, spin-polarised): 7.2 min on 32 vCPUs (Intel Xeon)."]}}